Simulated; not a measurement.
{"formula": "Ga2O3", "crystal": "α-Ga2O3", "space_group": "R-3c", "property": "how much a point defect lowers the lattice thermal conductivity", "of": {"defect": "As on O's site", "site": "18e (0.3033, 0, 0.25)", "charge": -1, "unpaired_electrons": 0, "guest's_distance_from_that_site_in_r²SCAN_Å": 0.07, "masses_amu": {"As": 74.9, "O": 16.0}, "1e20_per_cm3_as_percent_of_the_atoms": 0.097}, "series": ["Defects on O's site in α-Ga2O3, at a charge of −1, as scatterers of heat", "As on O's site in α-Ga2O3, at each charge, as a scatterer of heat", "As on O's site in different crystals, at a charge of −1, as a scatterer of heat"], "method": {"programs": "VASP 6.6.1 for the forces, phono3py 4.13 for three-phonon scattering and the Boltzmann equation, FourPhonon 1.3 for four-phonon scattering, and our own scripts for the sum over the three lowest branches, isotope scattering (by Tamura's formula), relaxations, force constants and T-matrix", "steps": ["The defect's spin and starting structure were taken from a separate search of ours in VASP, among several structures. By that search's energies in r²SCAN, set against HSE06's band edges, this is its stable charge for Fermi levels from 3.37 to 4.64 eV above the valence-band top, in a gap of 4.64 eV.", "It was relaxed in r²SCAN in supercells of 80 and 160 sites, and from r²SCAN's structure in HSE06 and in PBEsol in 80, each at that method's own lattice constants, in a uniform background charge. Its distances and stretching constants are given for the large supercell in r²SCAN, and for the small one in the other two.", "In each of those, force constants were calculated for the guest and its first neighbours, and for any far-moved or spin-bearing atoms and their neighbours, by moves of ±0.02 Å, with symmetry used for equivalent atoms. In r²SCAN's small supercell that was done for the nearest 17 atoms, out to about the second neighbours, and every method takes the outer ones' part from there. In r²SCAN's large supercell it was also done for 12 atoms at the ends of the bonds beyond those that the strain weakens most, and every method takes their part from there. HSE06 and PBEsol take the change from the small supercell to the large one from r²SCAN. Further out, to about 8 Å, the change in the force constants comes from the defect's strain and the pure crystal's third-order constants.", "Each phonon's rate of scattering is the T-matrix's, which holds to all orders for one defect in an endless crystal (after Mingo and others, 2010). It's averaged over the defect's orientations, multiplied by the concentration, and added to the phonon's other rates. A rate that is given for a frequency is a weighted mean over the phonons within about 12% of it, each scaled to it as the fourth power (or within about 20% and as the square, for the pure crystal's). So near a sharp resonance it can be far from the rate at that very frequency. Mass and bonds interfere, so their separate parts don't add up to the whole. A resonance here is a frequency at which one scattering channel's phase shift rises through an odd multiple of π/2, where that channel scatters as strongly as it can. It may be sharp or very broad, and is counted only if the shift goes on by at least 0.1π before it falls back. The shifts are found with the crystal's spectrum smoothed over about 0.2% of its highest frequency, so a resonance that needs a sharper feature of that spectrum, such as a flat band's edge, isn't counted. In 200 tests on coarser grids of frequencies and wavevectors, 96% gave the same result within 3%. In the others the lowest resonance moved by up to 60%, or was found on only one grid.", "The pure crystal was relaxed in each method, at 0 K and with no thermal expansion. HSE06's was relaxed in r²SCAN with the hybrid's change in the forces and stress added, as found in a supercell of 80 atoms.", "Its harmonic force constants come from moving each atom by ±0.02 Å, in r²SCAN in a supercell of 160 atoms. HSE06's and PBEsol's are those, plus the method's own difference from r²SCAN in 80 atoms. Each supercell has one k-point, away from Γ, and a cutoff of 420 eV. The dipoles' long-range part has VASP's Born charges in PBEsol, and the electronic permittivity in r²SCAN from our DFT code. It's multiplied by 1.05 in HSE06 and 0.90 in PBEsol, as fitted to their distant force constants.", "Its third- and fourth-order constants were fitted to the forces in small, randomly shaken supercells, in r²SCAN and in PBEsol. HSE06 has no fit of its own. It takes r²SCAN's, with the third order multiplied by 0.96, the ratio of the two methods' cubic forces in one shaken supercell.", "The conductivity is the lattice's alone, with three-phonon, four-phonon and natural isotope scattering, and is a mean over directions unless one is named. Relaxation times were summed over a mesh of 2,535 wavevectors, except in the three lowest branches, which our own script summed over 6,000 distinct ones that crowd towards Γ. There the three- and four-phonon rates are interpolated, with the three-phonon ones near Γ calculated on meshes two and four times as fine. For longer waves than were calculated, both are taken to fall as the square of the frequency. What the full solution of the Boltzmann equation adds to the relaxation times' result was taken from a mesh of 441 wavevectors, and the tunnelling between branches was added."], "known_error": "This method missed our pass mark against measurements at 300 K. For 11 impurities that give few free carriers, r²SCAN's added thermal resistivity is typically off by a factor of 1.6, either way, where the mark was 1.5. The worst three are off by 2.5 to 3, and the conductivity itself typically by 22%. Of 21 pairs of their samples that differ clearly, 15 are in the right order. A twelfth impurity gave no result. No oxide is in that check. It's much worse for dopants that give free carriers. For five in Si, 3C-SiC and GaN, the measured added resistivity is typically four times r²SCAN's, and can be far more, probably because the carriers' own scattering is left out. So these values aren't those of a crystal with that many free carriers. The change in the force constants is cut off beyond the nearest atoms, in every method alike. Against r²SCAN's own forces for a frozen sound wave, on ten dopants, that put the bonds' part of the scattering off by about 10% in the middle of the acoustic band, and by a typical factor of 1.5 (2.7 at worst) at the lowest frequencies tested, either way. Against published calculations of 12 defects, r²SCAN's added resistivity is within 40% for nine. For three shallow dopants it's about two to four times smaller than theirs, which we haven't explained."}, "results": {"r²SCAN": {"mean_conductivity_at_300_K_without_free_carriers_W_per_m_K": {"pure": 16.2, "1e17 per cm³": 16.2, "1e18 per cm³": 16.1, "1e19 per cm³": 15.3, "1e20 per cm³": 11.4, "1e21 per cm³": 5.7}, "defects_per_cm3_that_lower_it_by": {"a tenth": 2e+19, "half": 3.6e+20}, "with_1e20_defects_per_cm3": {"fall_at_300_K_percent": 29, "added_thermal_resistivity_at_300_K_m_K_per_kW": 26, "conductivity_at_300_K_with_part_of_the_scattering_W_per_m_K": {"the change of mass alone": 15.6, "the change of the bonds alone": 11.5}, "other_conductivities_W_per_m_K": {"across c, at 300 K": {"pure": 16.4, "with_defects": 11.7}, "along c, at 300 K": {"pure": 15.7, "with_defects": 10.9}, "at 200 K": {"pure": 28.0, "with_defects": 16.6}, "at 400 K": {"pure": 11.6, "with_defects": 8.92}, "at 600 K": {"pure": 7.45, "with_defects": 6.31}, "with boundaries that limit free paths to 20 nm, at 300 K": {"pure": 5.98, "with_defects": 4.85}, "with boundaries that limit free paths to 100 nm, at 300 K": {"pure": 9.24, "with_defects": 6.67}, "with boundaries that limit free paths to 1000 nm, at 300 K": {"pure": 13.1, "with_defects": 8.88}}, "below_which_half_of_the_heat_is_carried_by_relaxation_times_at_300_K": {"frequency_THz": {"pure": 2.6}, "free_path_nm": {"pure": 65}}, "mean_scattering_rates_of_phonons_at_300_K_per_ns": {"1.5 THz": {"by_the_defects": 18, "by_their_mass_alone": 0.18, "by_their_bonds_alone": 17, "in_the_pure_crystal": 40}, "2 THz": {"by_the_defects": 190, "by_their_mass_alone": 0.61, "in_the_pure_crystal": 70}, "3 THz": {"by_the_defects": 200, "by_their_mass_alone": 4.1, "by_their_bonds_alone": 190}, "4 THz": {"by_their_mass_alone": 12, "in_the_pure_crystal": 370}, "6 THz": {"by_the_defects": 140, "by_their_mass_alone": 18, "by_their_bonds_alone": 140, "in_the_pure_crystal": 420}, "8 THz": {"by_the_defects": 190, "by_their_mass_alone": 18, "in_the_pure_crystal": 850}}}, "lowest_resonance": {"frequency_THz": 2.0}, "the_guest's_neighbours": [{"to": "2 Ga", "distance_Å": 2.2, "stretching_constant_eV_per_Å2": 16.5}, {"to": "2 Ga", "distance_Å": 2.26, "stretching_constant_eV_per_Å2": 13.1}], "O's_neighbours_in_the_pure_crystal": [{"to": "2 Ga", "distance_Å": 1.93, "stretching_constant_eV_per_Å2": 6.8}, {"to": "2 Ga", "distance_Å": 2.07, "stretching_constant_eV_per_Å2": 1.5}], "principal_stiffnesses_against_moving_that_atom_alone_eV_per_Å2": {"As": [13.8, 27.1, 34.4], "O in the pure crystal": [9.3, 15.6, 21.4]}}, "HSE06": {"mean_conductivity_at_300_K_without_free_carriers_W_per_m_K": {"pure": 14.6, "1e17 per cm³": 14.6, "1e18 per cm³": 14.5, "1e19 per cm³": 13.8, "1e20 per cm³": 10.4, "1e21 per cm³": 5.22}, "defects_per_cm3_that_lower_it_by": {"a tenth": 2e+19, "half": 3.7e+20}, "with_1e20_defects_per_cm3": {"fall_at_300_K_percent": 29, "added_thermal_resistivity_at_300_K_m_K_per_kW": 28, "conductivity_at_300_K_with_part_of_the_scattering_W_per_m_K": {"the change of mass alone": 14.1, "the change of the bonds alone": 10.4}, "other_conductivities_W_per_m_K": {"across c, at 300 K": {"pure": 14.7, "with_defects": 10.5}, "along c, at 300 K": {"pure": 14.4, "with_defects": 10.0}, "at 200 K": {"pure": 24.8, "with_defects": 14.8}, "at 400 K": {"pure": 10.4, "with_defects": 8.12}, "at 600 K": {"pure": 6.83, "with_defects": 5.81}, "with boundaries that limit free paths to 20 nm, at 300 K": {"pure": 5.68, "with_defects": 4.65}, "with boundaries that limit free paths to 100 nm, at 300 K": {"pure": 8.57, "with_defects": 6.27}, "with boundaries that limit free paths to 1000 nm, at 300 K": {"pure": 11.9, "with_defects": 8.17}}, "below_which_half_of_the_heat_is_carried_by_relaxation_times_at_300_K": {"frequency_THz": {"pure": 2.6}, "free_path_nm": {"pure": 58}}, "mean_scattering_rates_of_phonons_at_300_K_per_ns": {"1.5 THz": {"by_their_mass_alone": 0.18, "by_their_bonds_alone": 28, "in_the_pure_crystal": 47}, "2 THz": {"by_the_defects": 210, "by_their_mass_alone": 0.62, "by_their_bonds_alone": 200, "in_the_pure_crystal": 82}, "3 THz": {"by_the_defects": 190, "by_their_mass_alone": 4.1, "in_the_pure_crystal": 220}, "4 THz": {"by_their_mass_alone": 9.5, "by_their_bonds_alone": 140, "in_the_pure_crystal": 420}, "6 THz": {"by_their_mass_alone": 16, "by_their_bonds_alone": 140, "in_the_pure_crystal": 470}, "8 THz": {"by_the_defects": 200, "by_their_mass_alone": 18, "by_their_bonds_alone": 190, "in_the_pure_crystal": 980}}}, "lowest_resonance": {"frequency_THz": 1.9}, "the_guest's_neighbours": [{"to": "2 Ga", "distance_Å": 2.2, "stretching_constant_eV_per_Å2": 17.0}, {"to": "2 Ga", "distance_Å": 2.26, "stretching_constant_eV_per_Å2": 13.4}], "O's_neighbours_in_the_pure_crystal": [{"to": "2 Ga", "distance_Å": 1.92, "stretching_constant_eV_per_Å2": 6.3}, {"to": "2 Ga", "distance_Å": 2.08, "stretching_constant_eV_per_Å2": 1.1}], "principal_stiffnesses_against_moving_that_atom_alone_eV_per_Å2": {"As": [14.2, 27.2, 34.3], "O in the pure crystal": [9.4, 15.5, 21.3]}}, "PBEsol": {"mean_conductivity_at_300_K_without_free_carriers_W_per_m_K": {"pure": 15.1, "1e17 per cm³": 15.1, "1e18 per cm³": 15.0, "1e19 per cm³": 14.2, "1e20 per cm³": 10.7, "1e21 per cm³": 5.34}, "defects_per_cm3_that_lower_it_by": {"a tenth": 2e+19, "half": 3.6e+20}, "with_1e20_defects_per_cm3": {"fall_at_300_K_percent": 29, "added_thermal_resistivity_at_300_K_m_K_per_kW": 27, "conductivity_at_300_K_with_part_of_the_scattering_W_per_m_K": {"the change of mass alone": 14.6, "the change of the bonds alone": 10.8}, "other_conductivities_W_per_m_K": {"across c, at 300 K": {"pure": 15.4, "with_defects": 11.0}, "along c, at 300 K": {"pure": 14.4, "with_defects": 10.0}, "at 200 K": {"pure": 26.0, "with_defects": 15.4}, "at 400 K": {"pure": 10.8, "with_defects": 8.33}, "at 600 K": {"pure": 6.99, "with_defects": 5.92}, "with boundaries that limit free paths to 20 nm, at 300 K": {"pure": 5.72, "with_defects": 4.66}, "with boundaries that limit free paths to 100 nm, at 300 K": {"pure": 8.75, "with_defects": 6.37}, "with boundaries that limit free paths to 1000 nm, at 300 K": {"pure": 12.3, "with_defects": 8.38}}, "below_which_half_of_the_heat_is_carried_by_relaxation_times_at_300_K": {"frequency_THz": {"pure": 2.5}, "free_path_nm": {"pure": 62}}, "mean_scattering_rates_of_phonons_at_300_K_per_ns": {"2 THz": {"by_their_mass_alone": 0.71, "in_the_pure_crystal": 75}, "3 THz": {"by_the_defects": 190, "by_their_mass_alone": 5.1, "by_their_bonds_alone": 170, "in_the_pure_crystal": 200}, "4 THz": {"by_the_defects": 130, "by_their_mass_alone": 11, "by_their_bonds_alone": 130, "in_the_pure_crystal": 380}, "6 THz": {"by_the_defects": 140, "by_their_mass_alone": 15, "by_their_bonds_alone": 140, "in_the_pure_crystal": 420}, "8 THz": {"by_their_mass_alone": 20, "by_their_bonds_alone": 170, "in_the_pure_crystal": 940}}}, "lowest_resonance": {"frequency_THz": 1.9}, "the_guest's_neighbours": [{"to": "2 Ga", "distance_Å": 2.2, "stretching_constant_eV_per_Å2": 16.2}, {"to": "2 Ga", "distance_Å": 2.27, "stretching_constant_eV_per_Å2": 12.4}], "O's_neighbours_in_the_pure_crystal": [{"to": "2 Ga", "distance_Å": 1.93, "stretching_constant_eV_per_Å2": 6.1}, {"to": "2 Ga", "distance_Å": 2.08, "stretching_constant_eV_per_Å2": 1.3}], "principal_stiffnesses_against_moving_that_atom_alone_eV_per_Å2": {"As": [12.6, 25.1, 31.9], "O in the pure crystal": [8.5, 14.4, 19.7]}}}, "structure": {"host": {"cell_in_Å": {"r²SCAN": {"a": 4.996, "c": 13.465}, "HSE06": {"a": 4.986, "c": 13.454}, "PBEsol": {"a": 5.004, "c": 13.452}}, "sites_in_r²SCAN": [["Ga", "12c", 0.0, 0.0, 0.1448], ["O", "18e", 0.3033, 0.0, 0.25]], "starting_structure": "a measured one from the Crystallography Open Database"}, "the_guest's_place_in_r²SCAN_as_fractions_of_the_cell": [0.318, 0.0, 0.25], "nearby_atoms_in_r²SCAN_in_Å_from_the_guest_with_x_along_a_and_y_in_the_plane_of_a_and_b": [["As", 0.0, 0.0, 0.0], ["Ga", 1.13, 1.7, -0.82], ["Ga", 1.13, -1.7, 0.82], ["Ga", -1.62, 0.06, -1.58], ["Ga", -1.62, -0.06, 1.58], ["O", -2.45, 1.4, -0.01], ["O", -2.45, -1.4, 0.01], ["O", -0.64, 1.51, -2.42], ["O", -0.64, -1.52, 2.42], ["O", 1.76, 0.14, -2.35], ["O", 1.76, -0.14, 2.35], ["O", -0.87, -1.64, -2.35], ["O", -0.87, 1.64, 2.35], ["O", 2.82, -1.36, 0.01], ["O", 2.82, 1.36, -0.01], ["O", 0.14, 3.15, 0.0], ["O", 0.14, -3.15, 0.0]]}, "notes": {"on all the methods": ["These values are for this defect alone, spread at random, with no clusters or precipitates. The higher concentrations may be far more than the crystal can dissolve.", "A charged defect comes with free carriers or with other defects that balance its charge, and their own scattering is left out, as is any heat that carriers conduct. For a shallow dopant, the free carriers can scatter more than the dopant does.", "The charge's pull on the ions is included only within the supercell. In 16 tests in r²SCAN, carrying it on to 11 Å by Coulomb's law typically raised the added resistivity by about 10% (from −4 to +21%), so it's probably a little low here, unless other charges screen that pull. The rates at the lowest frequencies typically rose by half, and at most nearly threefold, while some others fell. In 56 more tests it moved the lowest resonance by over 10% in about a tenth, and at most by a factor of two.", "Spin–orbit coupling is left out.", "In r²SCAN, the added resistivity at 1e20 per cm³ changes by 1.6% without the finest mesh of wavevectors, by relaxation times, and by 8.1% if the second neighbours' own force constants come from the strain alone.", "One of the pure crystal's shear moduli can be found from its long waves in two ways, which elasticity requires to agree. As speeds of sound, they differ by 13% in r²SCAN, probably from errors in the supercell's most distant force constants. ", "The pure crystal's own force constants and scattering rates were calculated once beforehand, in 842 core-hours, which the runs below leave out.", "VASP prints its BRMIX warning once in a charged cell's first, rough run, since that starts from neutral atoms' density. That one is harmless."]}, "run_times": ["r²SCAN relaxation in VASP (80 atoms): 1,141 s on 16 vCPUs (Intel Xeon).", "r²SCAN force constants in VASP, 3 runs (80 atoms): 676 to 4,733 s each on 16 vCPUs (AMD EPYC, Intel Xeon).", "the change in the force constants, and the supercell's stability, 5 runs: 1 to 2 s each on 4 vCPUs (AMD EPYC, Intel Xeon).", "r²SCAN relaxation in VASP (160 atoms): 1,818 s on 32 vCPUs (AMD EPYC).", "r²SCAN force constants in VASP, 9 runs (160 atoms): 1,590 to 3,264 s each on 32 vCPUs (AMD EPYC, Intel Xeon).", "the change in the force constants, matched between the supercells, 3 runs: 2 s each on 4 vCPUs (Intel Xeon).", "the T-matrix, and the Boltzmann equation in phono3py, 3 runs: 238 to 249 s each on 16 vCPUs (Intel Xeon).", "the scattering's phase shifts, for any resonances, 3 runs: 62 to 130 s each on 16 vCPUs (AMD EPYC).", "HSE06 relaxation in VASP, 2 runs (80 atoms): 499 to 1,643 s each on 32 vCPUs (AMD EPYC, Intel Xeon).", "HSE06 force constants in VASP, 3 runs (80 atoms): 2,104 to 2,551 s each on 32 vCPUs (AMD EPYC, Intel Xeon).", "PBEsol relaxation in VASP (80 atoms): 299 s on 16 vCPUs (AMD EPYC).", "PBEsol force constants in VASP (80 atoms): 1,628 s on 16 vCPUs (AMD EPYC)."]}